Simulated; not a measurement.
{"formula": "TiTaZn4", "space_group": "F-43m", "property": "Bader charges", "method": {"name": "r²SCAN, with Bader's analysis of the density", "program": "our DFT code", "known_error": "In our tests on over 100 crystals, our DFT code's and VASP's mean charges of an element differed by 0.01 e in the median, and by about 0.3 e at most, in perchlorates, where our DFT code's match a calculation with all the electrons."}, "notes": ["Sites are numbered by element in the order of the structure's list, and are given only where an element's atoms differ by 0.05 e or more.", "A range is over the atoms of one site, which the magnetic order or its distortion makes unlike.", "A Bader charge is not an oxidation state: in a salt it's usually smaller, and in an alloy it also counts how the atoms share the space.", "Our own script averages the atoms' charges, and gives any maximum of the density on a bond between two like atoms of a non-metal or metalloid to those atoms.", "Electrons between the atoms, as in an electride, count as an atom's unless the density has a maximum there.", "The values leave out spin–orbit coupling.", "The remaining notes are on the crystal's structure and ground state.", "r²SCAN can give a metal moments that are too large, or that the real one lacks, and can choose the wrong order."], "caution": "The crystal's structure or ground state is in some doubt; see the notes after the results.", "values": {"mean_charges_e": {"Ti": 1.2, "Ta": 0.47, "Zn": -0.42}, "charges_of_unlike_sites_e": {"Zn": {"from": -0.48, "to": -0.4}}, "mean_basin_volumes_Å3": {"Ti": 11.7, "Ta": 18.8, "Zn": 14.3}}, "structure": {"cell": {"a": 7.054}, "sites": [["Ti", "4a", 0, 0, 0], ["Ta", "4c", 0.25, 0.25, 0.25], ["Zn", "16e", 0.6249, 0.6249, 0.6249]], "relaxed_in": "r²SCAN", "starting_structure": "a calculated one from the Alexandria database"}, "ground_state": {"method": "r²SCAN", "program": "our DFT code", "energy_above_hull_meV_per_atom": 58, "magnetic_order": "antiferromagnetic"}, "notes_on_the_results": {"notes": ["The remaining notes are on the crystal's structure and ground state.", "In its magnetic order, a distortion strains the crystal by up to 0.8% and shifts atoms by up to 0.03 Å, which is averaged out in the structure that is given."]}, "run_times": {"this_property": ["Our DFT code, r²SCAN single point with Bader charges (12 atoms, 500 k-points, spin-polarised): 35 s on 16 vCPUs (AMD EPYC)."]}}